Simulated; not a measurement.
{"formula": "SrPdPt2O6", "space_group": "Cmmm", "property": "band gap under pressure", "method": {"name": "r²SCAN, from cells of slightly less and more volume with the shape and atoms relaxed, at 0 K", "program": "dft", "known_error": "In our tests of r²SCAN on nine mostly stiff crystals without moments, the gap's dE/d ln V was on average 1.0 eV from the measured one and its dE/dP 7 meV per GPa, though a soft crystal's error per GPa can be many times that."}, "notes": ["The slopes leave out spin–orbit coupling, which can change them."], "caution": "The crystal's structure or ground state is in some doubt; see the notes after the results.", "values": {"gap_slope_with_pressure_meV_per_GPa": 16.0, "gap_slope_with_log_volume_eV": -3.09, "least_direct_gap_slope_with_log_volume_eV": -2.95, "hydrostatic_bulk_modulus_GPa": 193}, "structure": {"cell": {"a": 7.347, "b": 10.41, "c": 3.219}, "sites": [["Sr", "2a", 0, 0, 0], ["Pd", "2b", 0.5, 0, 0], ["Pt", "4f", 0.25, 0.25, 0.5], ["O", "4j", 0, 0.1731, 0.5], ["O", "8p", 0.202, 0.3676, 0]], "relaxed_in": "r²SCAN", "starting_structure": "a guess, made by putting other elements into another crystal's structure, and relaxing or resizing it with learned potentials"}, "ground_state": {"method": "r²SCAN", "program": "dft", "energy_above_hull_meV_per_atom": 1, "band_gap_eV": 0.31, "band_gap_with_spin_orbit_eV": 0.39, "magnetic_order": "none"}, "notes_on_the_results": {"notes": ["With 1% less and more volume (steps of 0.01 in ln V), and the shape and atoms relaxed, the pressure changes by +1.97 and −1.88 GPa, which is a bulk modulus of 193 GPa. Each 1% of volume changes a by 0.26%, b by 0.30% and c by 0.44%.", "The r²SCAN gap changes by +31 meV when squeezed and by −31 meV when stretched, so dE/d ln V is −3.09 eV and dE/dP is 16.0 meV per GPa.", "The least direct gap changes by +30 meV when squeezed and by −29 meV when stretched, so its dE/d ln V is −2.95 eV and its dE/dP is 15.3 meV per GPa.", "The remaining notes are on the crystal's structure and ground state.", "In r²SCAN, a gap as narrow as this crystal's is often half the real one, or less."]}, "run_times": {"this_property": ["r²SCAN relaxation in a fixed cell, 6 runs (10 atoms, 300 k-points): from 6 s (1 step) to 12 s (4 steps) on 16 vCPUs (AMD EPYC), summing to 50 s.", "r²SCAN single point with band energies, 3 runs (10 atoms, 168 k-points, bands at 46 k-points): 11 s each on 4 vCPUs (AMD EPYC), summing to 33 s.", "Together these used 16 vCPU-minutes."]}}